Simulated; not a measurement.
{"formula": "GeSi3", "space_group": "P-4m2", "property": "a dopant's or impurity's charge states, levels and formation energy", "of": {"defect": "interstitial As"}, "series": ["Guests between the atoms in GeSi3 (P-4m2)", "As between the atoms in different crystals"], "results": {"r²SCAN": {"method": {"name": "r²SCAN supercell at one k-point, searched from several starting structures in PBEsol, corrected for its size, and set against HSE06's band edges, with the energies of the states that are stable or nearly so from a larger supercell of 96 atoms at four k-points", "program": "VASP 6.6.1 for the supercells and the alignment of the band edges, and our DFT code for the host's permittivities, gap in HSE06 and competing phases, with our own scripts for the search, the relaxations and the size correction", "known_error": "As it's run here, against 10 measured levels of interstitials (all in Si or Ge), this method was 0.08 eV off on average, or 7% of the gap (18% at worst), where guessing mid-gap is 27% off. Any that it didn't find in the gap (2) count as at its edge. That passed our mark. For impurities of all sorts it missed our pass mark in Ge, since it lacked over a fifth of the levels and it often mistook the change from one guest to another: 29 levels were 24% of the gap off on average, and mostly too high. The tests of the method as it's run here weren't blind: the calculation, and our rules for which values count, were refined after results on those cases had been seen, though nothing was fitted to them. Formation energies were checked only for 8 interstitial 3d metals in Si, and were 0.43 eV (16%) from measured ones on average, and mostly too low.", "formation_energies": "They are VASP's, all lowered by 0.01 eV, which is our DFT code's difference from it on single points at a charge of 0, each with its own elements. That is because VASP's PAW files here are lighter."}, "values": {"host_band_gap_in_HSE06_eV": 0.92, "stable_charges": [1, 0, -1], "transition_levels": [{"charges": "+1/0", "above_valence_band_eV": 0.45, "below_conduction_band_eV": 0.48}, {"charges": "0/-1", "above_valence_band_eV": 0.6, "below_conduction_band_eV": 0.32}], "formation_energy_with_fermi_level_at_valence_band_top_eV": {"+1": 3.62, "0": 4.07, "-1": 4.67, "-2": 6.45}, "formation_energy_with_fermi_level_in_mid_gap_eV": 4.07, "growth_for_these_energies": {"favours_the_defect": "most", "chemical_potentials_from_elements_at_0_K_eV": {"As": -0.24}, "in_equilibrium_with": ["the phases into which the crystal would decompose, in its place", "elemental Si", "solid SiAs (structure by analogy)"]}, "unpaired_electrons": {"+1": 0, "0": 1, "-1": 0}}, "bader_charges": {"method": "Bader's partition of r²SCAN's density in our DFT code, on VASP's structures and spins, in units of e. They are usually much smaller than formal charges.", "doubt": "For this defect, or for many in silicon, our DFT code warned of the partition, or left some electrons in basins without a nucleus. So all these charges may be far off.", "by_the_cell's_charge": {"+1": {"guest": -0.9, "nearest_neighbours": [{"element": "Ge", "count": 1, "mean_charge": -0.35, "in_the_perfect_crystal": -0.38}, {"element": "Si", "count": 3, "mean_charge": 0.14, "in_the_perfect_crystal": 0.13}]}, "0": {"guest": -1.01, "nearest_neighbours": [{"element": "Si", "count": 3, "mean_charge": 0.16, "in_the_perfect_crystal": 0.12}]}, "−1": {"guest": -1.12, "nearest_neighbours": [{"element": "Si", "count": 4, "mean_charge": 0.22, "in_the_perfect_crystal": 0.11}]}}}, "second_code": {"method": "Our DFT code repeated the stable states in r²SCAN as single points on VASP's structures and spins, with its own PAW files and its own energies of the elements. It then searched each for a lower electronic state, with the spin free and the atoms held. The structures, the band edges, any change in a larger supercell and any hydrogen-like estimate are taken from the first calculation, so those aren't checked.", "levels_above_valence_band": {"(+1/0)": {"VASP_eV": 0.45, "dft_eV": 0.45, "difference_as_percent_of_the_gap": 0.6}, "(0/−1)": {"VASP_eV": 0.6, "dft_eV": 0.58, "difference_as_percent_of_the_gap": -2.3}}, "formation_energy_from_the_elements_in_mid_gap": {"VASP_eV": 3.84, "dft_eV": 3.83, "difference_as_percent": -0.2}, "search_by_charge": {"+1": "It found no state more than 0.05 eV lower.", "0": "It found no state more than 0.05 eV lower.", "−1": "It found no state more than 0.05 eV lower."}}, "g0w0": {"method": "Our DFT code ran G₀W₀ from r²SCAN, without spin–orbit coupling, on the host's own cell, with a k-mesh of 4×4×3, and on the defect's closed shells, with the supercell's 48 sites and one k-point. A closed shell's quasiparticle gives the level with the atoms held, and our own code corrects that for the cell's size, taking its charge as a point. VASP's energy of the relaxation that follows is added where an electron leaves, and subtracted where one arrives. A level that takes several electrons at once is the mean of its steps. These levels weren't converged in the cell's size or checked against measurements, and a d or f level can depend strongly on the functional from which G₀W₀ starts.", "host's_gap_eV": 1.05, "levels": {"(+1/0)": {"r²SCAN's_level_as_percent_of_HSE06's_gap": 48, "G₀W₀'s_level_above_its_valence_band_eV": 0.5, "as_percent_of_its_gap": 48, "steps": [{"from_charge": 1, "to_charge": 0, "G₀W₀'s_level_with_the_atoms_held_eV": 0.62, "r²SCAN's_relaxation_energy_eV": 0.15, "doubt": "Relaxed from its copy nearest the initial structure, the final state lies 0.22 eV higher in this supercell, so the relaxation energy is unsure by at least that difference.", "change_in_a_larger_supercell_eV": 0.04}]}, "(0/−1)": {"r²SCAN's_level_as_percent_of_HSE06's_gap": 65, "G₀W₀'s_level_above_its_valence_band_eV": 0.67, "as_percent_of_its_gap": 64, "steps": [{"from_charge": -1, "to_charge": 0, "G₀W₀'s_level_with_the_atoms_held_eV": 0.57, "r²SCAN's_relaxation_energy_eV": 0.1, "change_in_a_larger_supercell_eV": 0.01}]}}}}, "HSE06": {"method": {"name": "HSE06 supercell at one k-point, with the atoms relaxed from where r²SCAN left them after a search in PBEsol, and corrected for its size, with r²SCAN's changes of energy in a larger supercell of 96 atoms at four k-points", "program": "Our DFT code, after the semilocal runs in VASP 6.6.1, with our own scripts for the search, the relaxations and the size correction", "known_error": "As it's run here, against 9 measured levels of interstitials (all in Si or Ge), this method was 0.13 eV off on average, or 12% of the gap (28% at worst), where guessing mid-gap is 26% off. Any that it didn't find in the gap (2) count as at its edge. That missed our pass mark, since it lacked over a fifth of the levels. It gave no value for 1 more. For impurities of all sorts it missed our pass mark in Ge, since it lacked over a fifth of the levels and it often mistook the change from one guest to another: 30 levels were 24% of the gap off on average, and mostly too high. The tests of the method as it's run here weren't blind: the calculation, and our rules for which values count, were refined after results on those cases had been seen, though nothing was fitted to them."}, "values": {"host_band_gap_eV": 0.91, "stable_charges": [1, 0, -1], "transition_levels": [{"charges": "+1/0", "above_valence_band_eV": 0.47, "below_conduction_band_eV": 0.45}, {"charges": "0/-1", "above_valence_band_eV": 0.59, "below_conduction_band_eV": 0.32}], "capture_of_a_carrier": {"check_of_the_relaxation_energy": {"method": "r²SCAN in VASP, on its own structures, corrected for each cell's size", "in_the_first_supercell_at_one_k_point_eV": 0.3, "in_96_atoms_with_four_k_points_eV": 0.33}, "charge_before": 0, "captures": "hole", "zero_phonon_line_eV": 0.47, "relaxation_energy_eV": 0.33, "mean_phonon_energy_meV": null, "huang_rhys_factor": null, "classical_barrier_to_nonradiative_capture_eV": null, "emission_peak_if_radiative_eV": null, "emission_width_at_300_K_eV": null}}}, "DD-RSH-CAM": {"method": {"name": "DD-RSH-CAM supercell at one k-point, with the atoms relaxed from where r²SCAN left them after a search in PBEsol, and corrected for its size, with r²SCAN's changes of energy in a larger supercell of 96 atoms at four k-points", "program": "Our DFT code, after the semilocal runs in VASP 6.6.1, with our own scripts for the search, the relaxations and the size correction", "known_error": "As it's run here, against 9 measured levels of interstitials (all in Si or Ge), this method was 0.23 eV off on average, or 20% of the gap (54% at worst), and mostly too high, where guessing mid-gap is 26% off. Any that it didn't find in the gap (2) count as at its edge. That missed our pass mark, since it lacked over a fifth of the levels. It gave no value for 1 more. For impurities of all sorts it missed our pass mark in Ge, since it lacked over a fifth of the levels and it often mistook the change from one guest to another: 30 levels were 23% of the gap off on average, and mostly too high. The tests of the method as it's run here weren't blind: the calculation, and our rules for which values count, were refined after results on those cases had been seen, though nothing was fitted to them."}, "values": {"host_band_gap_eV": 0.86, "stable_charges": [1, 0, -1], "transition_levels": [{"charges": "+1/0", "above_valence_band_eV": 0.41, "below_conduction_band_eV": 0.45}, {"charges": "0/-1", "above_valence_band_eV": 0.56, "below_conduction_band_eV": 0.3}]}}}, "agreement": "The functionals r²SCAN, HSE06 and DD-RSH-CAM agree that this defect can turn positive (a donor level) or negative (an acceptor level), and that it is stable at a charge of +1, 0 and −1. A level counts here however deep it is, and needn't dope the crystal. Of the levels that can be compared, (+1/0) differs most: r²SCAN, HSE06 and DD-RSH-CAM put it 49%, 52% and 48% of the way up their gaps, and differ by 4% of the gap. These results aren't independent: the hybrids start from r²SCAN's structures and spins, or from each other's, and try no other charge, and r²SCAN takes HSE06's band edges.", "formation_energy_from_the_elements_in_mid_gap": {"about": "The guest comes from its element at 0 K, and any atom that it replaces returns to its own, so no compound limits their chemical potentials. The Fermi level is in the middle of HSE06's gap, and each method has its own lowest charge there. The elements have r²SCAN's structures and magnetic orders in each method, but for weak moments and moves worth under 0.05 eV, and any change that r²SCAN found in a larger supercell is added in each. Unless it's noted otherwise, the r²SCAN and rev-vdW-DF2 values are VASP's, shifted by our DFT code's difference from it on single points in r²SCAN. The HSE06 value comes from the same code and supercells as its levels, with no dispersion forces. The rev-vdW-DF2 value comes from single points in VASP on r²SCAN's structures and spins, at each charge within 0.5 eV of the lowest in r²SCAN. HSE06's and rev-vdW-DF2's formation energies haven't been checked against measurements. The charge in mid-gap is 0 in r²SCAN, +1 in HSE06, +1 in rev-vdW-DF2.", "r²SCAN": {"program": "VASP, shifted towards our DFT code", "charge": 0, "energy_eV": 3.83}, "HSE06": {"program": "our DFT code", "charge": 1, "energy_eV": 3.75, "by_charge_with_fermi_level_at_valence_band_top_eV": {"+1": 3.29, "0": 3.76, "−1": 4.35}}, "rev-vdW-DF2": {"program": "VASP, shifted towards our DFT code", "charge": 1, "energy_eV": 3.54}, "agreement": {"on_the_sign": "they agree", "spread_eV": 0.29, "spread_as_percent_of_the_mean_size": 8}}, "explaining_quantities": {"about": "These are for the first supercell, and the charges that came out stable, except those whose energy is only an estimate. Each functional relaxes from the last one's structure, and stops once it's predicted to gain under 8 meV more (16 in r²SCAN, after its first step), so distances may be a few hundredths of an Å off its own minimum, or still the last one's. One k-point can split bonds that should be equal, by as much as 6% for a soft centre in a narrow gap, and so a splitting of that size doesn't show a real distortion. A guest's move off its site may be false too. Orbitals are Kohn–Sham ones at the supercell's one k-point, which misses the band edges, and count from that functional's own valence-band top with no correction for the cell's charge, so they aren't transition levels. The nearest atoms needn't all be bonded.", "host_band_edges_on_r²SCAN's_structure_with_the_mean_potentials_aligned": {"r²SCAN": {"valence_band_top_eV": 0.0, "conduction_band_bottom_eV": 0.57}, "HSE06": {"valence_band_top_eV": -0.23, "conduction_band_bottom_eV": 0.69}}, "host_static_permittivity_in_r²SCAN_principal_values": [12.4, 12.4, 12.4], "r²SCAN": {"moments_and_shares": "within VASP's atomic spheres", "by_charge": {"+1": {"nearest_atoms_Å": {"Si": [2.32, 2.34, 2.77], "Ge": [2.32]}, "largest_move_of_a_host_atom_Å": 0.79, "the_cell's_moment_μB": 0, "highest_filled_orbital": {"eV": -0.38, "percent_on_the_guest": 3}, "lowest_empty_orbital": {"eV": 0.49, "percent_on_the_guest": 4}}, "0": {"nearest_atoms_Å": {"Si": [2.25, 2.26, 2.67], "Ge": [2.77]}, "largest_move_of_a_host_atom_Å": 0.86, "the_cell's_moment_μB": 1, "moment_on_the_guest_μB": 0.23, "highest_filled_orbital": {"eV": 0.05, "percent_on_the_guest": 34}, "lowest_empty_orbital": {"eV": 0.63, "percent_on_the_guest": 37}}, "-1": {"nearest_atoms_Å": {"Si": [2.25, 2.3, 2.57, 2.67]}, "largest_move_of_a_host_atom_Å": 0.78, "the_cell's_moment_μB": 0, "highest_filled_orbital": {"eV": 0.13, "percent_on_the_guest": 33}, "lowest_empty_orbital": {"eV": 1.21, "percent_on_the_guest": 3}}}}, "HSE06": {"moments_and_shares": "Hirshfeld's and Voronoi's, in our DFT code", "by_charge": {"+1": {"nearest_atoms_Å": {"Ge": [2.32], "Si": [2.32, 2.34, 2.78]}, "largest_move_of_a_host_atom_Å": 0.81, "the_cell's_moment_μB": 0, "highest_filled_orbital": {"eV": -0.42, "percent_on_the_guest": 2}, "lowest_empty_orbital": {"eV": 0.88, "percent_on_the_guest": 3}}, "0": {"nearest_atoms_Å": {"Si": [2.26, 2.27, 2.67], "Ge": [2.78]}, "largest_move_of_a_host_atom_Å": 0.87, "the_cell's_moment_μB": 1, "moment_on_the_guest_μB": 0.36, "highest_filled_orbital": {"eV": 0.09, "percent_on_the_guest": 27}, "lowest_empty_orbital": {"eV": 0.99, "percent_on_the_guest": 28}}, "-1": {"nearest_atoms_Å": {"Si": [2.25, 2.29, 2.58, 2.68]}, "largest_move_of_a_host_atom_Å": 0.78, "the_cell's_moment_μB": 0, "highest_filled_orbital": {"eV": 0.17, "percent_on_the_guest": 27}, "lowest_empty_orbital": {"eV": 1.58, "percent_on_the_guest": 1}}}}, "DD-RSH-CAM": {"moments_and_shares": "Hirshfeld's and Voronoi's, in our DFT code", "by_charge": {"+1": {"nearest_atoms_Å": {"Si": [2.32, 2.34, 2.77, 2.9], "Ge": [2.33]}, "largest_move_of_a_host_atom_Å": 0.81, "the_cell's_moment_μB": 0, "highest_filled_orbital": {"eV": -0.41, "percent_on_the_guest": 2}, "lowest_empty_orbital": {"eV": 0.85, "percent_on_the_guest": 3}}, "0": {"nearest_atoms_Å": {"Si": [2.27, 2.27, 2.67], "Ge": [2.77]}, "largest_move_of_a_host_atom_Å": 0.88, "the_cell's_moment_μB": 1, "moment_on_the_guest_μB": 0.34, "highest_filled_orbital": {"eV": 0.08, "percent_on_the_guest": 26}, "lowest_empty_orbital": {"eV": 0.92, "percent_on_the_guest": 27}}, "-1": {"nearest_atoms_Å": {"Si": [2.26, 2.3, 2.58, 2.68]}, "largest_move_of_a_host_atom_Å": 0.78, "the_cell's_moment_μB": 0, "highest_filled_orbital": {"eV": 0.12, "percent_on_the_guest": 25}, "lowest_empty_orbital": {"eV": 1.5, "percent_on_the_guest": 1}}}}}, "structure": {"host": {"relaxed_in": "r²SCAN", "relaxed_by": "our DFT code", "cell": {"a": 3.886, "c": 5.493}, "sites": [["Ge", "1a", 0, 0, 0], ["Si", "1c", 0.5, 0.5, 0.5], ["Si", "2g", 0, 0.5, 0.2549]], "starting_structure": "an ordered model of a disordered alloy, made by putting other elements into a structure from the Materials Project or the Crystallography Open Database and relaxing it with the learned potential PET-OMat"}, "defect_in_r²SCAN": {"supercell_vectors_Å": [[-3.886, -7.771, -5.493], [3.886, -7.771, 5.493], [-7.771, 3.886, 5.493]], "the_16_nearest_atoms_from_the_guest_by_charge_Å": {"+1": [["Si", -0.9, -2.1, 0.39], ["Ge", -0.81, 0.23, -2.17], ["Si", -0.86, 2.16, 0.31], ["Si", 1.16, -1.99, 1.53], ["Si", 1.18, 2.18, 1.5], ["Si", 1.11, 0.11, 2.68], ["Ge", 2.97, 0.12, -1.34], ["Si", 1.32, 0.16, -3.1], ["Si", 2.99, -1.86, 0.04], ["Si", 3.01, 2.09, 0.03], ["Si", -2.91, -1.88, 1.49], ["Si", -2.88, 2.06, 1.46], ["Si", -2.81, 0.1, 2.75], ["Ge", -0.83, -3.72, -1.35], ["Ge", -0.81, 0.13, 4.07], ["Ge", -0.8, 3.85, -1.39]], "0": [["Si", -0.18, -2.24, 0.08], ["Si", -0.07, 1.0, -2.03], ["Si", -0.09, 2.65, -0.35], ["Ge", 1.91, -1.6, 1.2], ["Ge", -2.19, -1.66, 1.27], ["Si", 1.83, 0.47, 2.45], ["Si", -2.03, 0.43, 2.45], ["Ge", 1.84, 2.44, 1.07], ["Ge", -2.04, 2.41, 1.08], ["Si", 1.91, 0.55, -3.12], ["Si", -2.1, 0.51, -3.06], ["Si", -0.09, 0.47, 3.8], ["Si", -0.13, -3.56, -1.76], ["Si", 3.75, -1.5, -0.34], ["Si", 3.75, 0.47, -1.64], ["Si", -3.99, -1.51, -0.32]], "-1": [["Si", 0.37, 0.96, 2.0], ["Si", 0.38, -2.26, -0.12], ["Si", 0.39, 2.53, 0.23], ["Si", -1.61, -1.74, -1.25], ["Si", -1.52, 2.27, -1.12], ["Ge", -1.58, 0.32, -2.55], ["Si", 2.35, -1.7, -1.21], ["Ge", 2.28, 0.34, -2.48], ["Si", 2.31, 2.33, -1.12], ["Ge", -1.63, 0.44, 3.12], ["Si", -3.4, 0.33, 1.48], ["Si", -3.45, -1.63, 0.19], ["Ge", 2.37, 0.43, 3.08], ["Si", 0.36, 0.37, -3.94], ["Si", 0.39, -3.6, 1.7], ["Si", -3.47, 2.31, 0.22]]}}}, "notes": {"on all the methods": ["Charges from +1 to −3 were calculated, in a supercell of 48 atoms whose images lie 10.3 Å apart. There, at one mean-value k-point, away from Γ, VASP relaxed 83 defect structures with PBEsol, and then, with r²SCAN, the best at each charge that the defect held. A relaxation stops, often at its first step in the second functional, once it is predicted to gain under 4 meV more in the first or 8 meV in the second (16 after its first step), and that gain is counted. One that runs out of steps may have up to 50 meV left. The size correction (after Kumagai and Oba) uses a static permittivity of 12.4. Of the structures in PBEsol, 36 began from random places, at charges of +1, 0 and −1. Where PBEsol left other forms near the best there, the lowest few were relaxed in r²SCAN too. Last, six in PBEsol began from the best structure of a nearby charge. That stage, with its finds carried to nearby charges, lowered the first supercell's own state by 0.13 eV at 0 and 0.09 eV at −1. Since the first supercell's size can decide between close structures, seven more of them, at charges of +1, 0 and −1, were relaxed in r²SCAN in a larger one too. So was one that came of relaxing a winner's structure at a nearby charge in the first supercell, at a charge of 0. For the charge +1 such a structure lies 0.12 eV (14% of HSE06's gap) below the earlier choice there, and 0.06 eV below it in the first supercell. It takes that one's place in both cells. A structure that was replaced didn't go on to the hybrids, in which it could be the lower.", "Only its likeliest places and some random ones were calculated, so a lower one may have been missed.", "A guest that takes a host atom's site, and leaves that atom between the others, can count as this defect too, but the search often misses such forms. The values aren't compared with those of the two as separate defects, which may cost less.", "Only the nearest neighbours are listed, so longer bonds may be left out.", "Every value leaves out spin–orbit coupling, which in r²SCAN narrows the host's gap by 0.04 eV (7%).", "The host was relaxed with its symmetry kept. On a coarser k-mesh that both codes took, VASP's gap with the supercell's PAW files differs from our DFT code's in HSE06 by +0.010 eV (+1.1%), and in DD-RSH-CAM by +0.031 eV (+3.5%).", "DD-RSH-CAM's share of exact exchange comes from the electronic permittivity in r²SCAN, and wasn't made self-consistent. Fitted to the screening in the random-phase approximation on r²SCAN's bands, its inverse range is 1.23 Å⁻¹.", "The search can still miss a lower structure. In 91 settled defects of a random sample, twelve further random starting structures at each charge that they held lowered the least energy at some Fermi level by over 0.1 eV in 11, in r²SCAN's first supercell. The median of those falls was 0.4 eV (17% of the gap), and the largest 1.9 eV. Counting unstable charges too, 27 of 424 states fell by over 0.1 eV. This record's values include no such further random structures.", "At a charge of 0 and −1, the stage with random starts replaced the search's earlier state, for a gain of under 0.5 eV. That earlier state may not have gone on to any larger supercell or hybrid, where it could be the lower. ", "To scale any error here, 0.1 eV is 11% of this crystal's gap in HSE06. The tests and other runs of ours that the methods' notes cite mostly used earlier builds of the programs."], "on r²SCAN": ["Aligned by the mean electrostatic potential, HSE06's valence-band top lies 0.23 eV below r²SCAN's, and its conduction-band bottom 0.12 eV above r²SCAN's, whose gap is 0.57 eV with the supercell's settings. Unless it is said below, a deep level stays put while those edges move, so its depth changes by that edge's shift.", "With r²SCAN, VASP also relaxed the states that are stable or nearly so in a larger supercell, of 96 atoms whose images lie 13.5 Å apart, and corrected them likewise. That changed their energies by +0.17 eV at +1, +0.21 eV at 0 and +0.22 eV at −1. In that cell they and the perfect crystal were last relaxed with four k-points in place of one, which by itself changed their energies by up to 0.06 eV. The results include those changes, while the structures and the relaxation that follows a capture are the first cell's. Any other charge takes the change of the nearest one that was repeated, or of that one's earlier structure where the larger cell chose another. Counting from the valence-band top, and with the structures that the larger cell chose, the first cell alone gave (+1/0) at 0.41 eV; (0/−1) at 0.59 eV. A still larger cell might move the formation energy by up to as much again, either way.", "At a charge of −1, it has 4 Si at 2.25 to 2.67 Å, and 2 Si atoms have moved 0.7 to 0.8 Å away from it. At a charge of 0, with one unpaired electron and 51% of the atoms' spin on one As, it has 3 Si at 2.25 to 2.67 Å, and 2 Si atoms have moved 0.7 to 0.9 Å away from it. At a charge of +1, it has 1 Ge at 2.32 Å and 3 Si at 2.32 to 2.77 Å, and one Ge atom has moved 0.8 Å away from it.", "These energies put the crystal 8 meV per atom above its competing phases of other formulas, which is within the functional's error, so it is taken as level with them, which narrows the chemical potentials' range or fixes them. From its element at 0 K, whatever else that would form, it costs 0.24 eV less.", "At a charge of +1 the defect can capture an electron from the conduction-band bottom, which frees 0.48 eV. Its luminescence isn't settled, since too much of its relaxation depends on how the final state lies in the supercell. The atoms then rearrange, by 19.0 amu^½ Å in mass-weighted distance. An atom moves by 1.5 Å or more, even to the nearest copy of the final structure. Any error in HSE06's gap passes into these energies. The two charges' structures weren't found in matching places and orientations, and copies that are alike in the crystal can differ in energy in this supercell at its one k-point. So the final state was relaxed again from its copy nearest the initial structure, and ended 0.22 eV higher.", "With the Fermi level at the valence-band top, the formation energy is 8.35 eV at a charge of −3. By these runs that charge is never stable, and in a larger cell the defect may not keep it.", "At a charge of −2, where it isn't stable, the last carriers may be the band's own, which only so small a cell holds near the defect. The charge 0 is stable by only 0.08 eV, which is within this method's error, so it may not be stable at all.", "The chemical potentials rest on energies at 0 K in r²SCAN, by our DFT code, of the elements, the host and any competing phases, each relaxed within its symmetry and searched for lower magnetic states in small cells. Those phases were picked from lists of known and predicted crystals by earlier calculations and learned potentials' estimates, so one may have been missed. Unmeasured cells that seem to be only the host with a little of the guest weren't counted.", "The potentials depend on a compound of which our lists have no measured structure. If it isn't really so stable, the defect would usually cost less."], "on HSE06": ["Our DFT code then relaxed the perfect cell and five of the defect's structures in HSE06, on the same lattice. The perfect cell's atoms hardly moved. The valence-band top and the gap of 0.91 eV are HSE06's by our DFT code for the crystal's own cell, whose atoms were relaxed likewise, but on a k-mesh and with its symmetry kept. That narrowed the gap by 0.01 eV.", "At each structure's end our DFT code searched for a lower electronic state, with the net spin free. The atoms were held in that search, so it can miss a state that is lower only once they have moved. For the states that count it found none more than 0.03 eV lower.", "With r²SCAN, VASP also relaxed the states that are stable or nearly so in a larger supercell, of 96 atoms whose images lie 13.5 Å apart, and corrected them likewise. That changed their energies by +0.17 eV at +1, +0.21 eV at 0 and +0.22 eV at −1. In that cell they and the perfect crystal were last relaxed with four k-points in place of one, which by itself changed their energies by up to 0.06 eV. HSE06 wasn't run in that cell, and its energies at those charges are given the same changes. Any other charge takes the change of the nearest one that was repeated, or of that one's earlier structure where the larger cell chose another.", "As the Fermi level rises through the gap, the defect's charge goes from +1 to 0, then −1. (+1/0) lies 0.47 eV above the valence-band top and 0.45 eV below the conduction-band bottom. (0/−1) lies 0.59 eV above the valence-band top and 0.32 eV below the conduction-band bottom.", "Counting from the valence-band top, the study from r²SCAN's energies, in HSE06's gap of 0.92 eV on r²SCAN's structure, has (+1/0) at 0.45 eV; (0/−1) at 0.60 eV.", "At a charge of −1, it has 4 Si at 2.25 to 2.68 Å, and 2 Si atoms have moved 0.7 to 0.8 Å away from it. At a charge of 0, with one unpaired electron and 37% of the atoms' spin on one As, it has 3 Si at 2.26 to 2.67 Å, and one Si atom has moved 0.9 Å away from it. At a charge of +1, it has 1 Ge at 2.32 Å and 3 Si at 2.32 to 2.78 Å, and one Ge atom has moved 0.8 Å away from it.", "In HSE06 some of the charge is in a band at a charge of −2 and −3, so those are left out.", "The defect's own relaxation in HSE06 gained 0.01 eV at +1, 0.02 eV at 0 and 0.01 eV at −1.", "At a charge of 0 the defect can capture a hole from the valence-band top, which frees 0.47 eV. The atoms then rearrange, by 19.2 amu^½ Å in mass-weighted distance, and give 0.33 eV to phonons, so the emission peaks at 0.13 eV. Of that relaxation, 0.04 eV is the correction for the cell's size, mostly for the ions' polarisation beyond it. The motion and its forces are only those within the cell. An atom moves by 1.5 Å or more, even to the nearest copy of the final structure. Any error in HSE06's gap passes into these energies. So this capture's relaxation may include a step from one well to another, which one pair of parabolas doesn't describe, and no phonon energy, Huang–Rhys factor, barrier or width is given. By these energies so much of what the capture frees goes to phonons that it would hardly give light, so its peak is only for information. This hybrid's light, as it's calculated here, wasn't checked against measurement.", "The charge 0 is stable by only 0.06 eV, which is within this method's error, so it may not be stable at all."], "on DD-RSH-CAM": ["Our DFT code then relaxed the perfect cell and five of the defect's structures in DD-RSH-CAM, on the same lattice. The perfect cell's atoms hardly moved. The valence-band top and the gap of 0.86 eV are DD-RSH-CAM's by our DFT code for the crystal's own cell, whose atoms were relaxed likewise, but on a k-mesh and with its symmetry kept. That narrowed the gap by 0.03 eV. DD-RSH-CAM's share of exact exchange falls from 100% at short range to 8% at long range, which is the inverse of the crystal's electronic permittivity, and is half way between at 0.4 Å.", "At each structure's end our DFT code searched for a lower electronic state, with the net spin free. The atoms were held in that search, so it can miss a state that is lower only once they have moved. For the states that count it found none more than 0.03 eV lower.", "With r²SCAN, VASP also relaxed the states that are stable or nearly so in a larger supercell, of 96 atoms whose images lie 13.5 Å apart, and corrected them likewise. That changed their energies by +0.17 eV at +1, +0.21 eV at 0 and +0.22 eV at −1. In that cell they and the perfect crystal were last relaxed with four k-points in place of one, which by itself changed their energies by up to 0.06 eV. DD-RSH-CAM wasn't run in that cell, and its energies at those charges are given the same changes. Any other charge takes the change of the nearest one that was repeated, or of that one's earlier structure where the larger cell chose another.", "As the Fermi level rises through the gap, the defect's charge goes from +1 to 0, then −1. (+1/0) lies 0.41 eV above the valence-band top and 0.45 eV below the conduction-band bottom. (0/−1) lies 0.56 eV above the valence-band top and 0.30 eV below the conduction-band bottom.", "Counting from the valence-band top, the study from r²SCAN's energies, in HSE06's gap of 0.9 eV, has (+1/0) at 0.45 eV; (0/−1) at 0.60 eV. That puts (+1/0) 0.48 eV and (0/−1) 0.32 eV below HSE06's conduction-band bottom.", "At a charge of −1, it has 4 Si at 2.26 to 2.68 Å, and 2 Si atoms have moved 0.7 to 0.8 Å away from it. At a charge of 0, with one unpaired electron and 35% of the atoms' spin on one As, it has 3 Si at 2.27 to 2.67 Å and 1 Ge at 2.77 Å, and one Si atom has moved 0.9 Å away from it. At a charge of +1, it has 3 Si at 2.32 to 2.77 Å and 1 Ge at 2.33 Å, and one Ge atom has moved 0.8 Å away from it.", "In DD-RSH-CAM some of the charge is in a band at a charge of −2 and −3, so those are left out.", "The defect's own relaxation in DD-RSH-CAM gained 0.01 eV at +1, 0.02 eV at 0 and 0.01 eV at −1.", "At a charge of +1 the defect can capture an electron from the conduction-band bottom, which frees 0.45 eV. Its luminescence isn't settled, since too much of its relaxation depends on how the final state lies in the supercell. The atoms then rearrange, by 19.2 amu^½ Å in mass-weighted distance. An atom moves by 1.5 Å or more, even to the nearest copy of the final structure. Any error in DD-RSH-CAM's gap passes into these energies. The two charges' structures weren't found in matching places and orientations, and copies that are alike in the crystal can differ in energy in this supercell at its one k-point. So the final state was relaxed again from its copy nearest the initial structure, and ended 0.23 eV higher.", "The charge 0 is stable by only 0.08 eV, which is within this method's error, so it may not be stable at all."]}, "run_times": ["HSE06 single point, with a search for lower states, in our DFT code, 2 runs (48 to 49 atoms): 65 to 145 s each on 8 vCPUs (AMD EPYC, Intel Xeon).", "HSE06 relaxation, with a search for lower states, in our DFT code, 7 runs (48 to 49 atoms): 29 to 151 s each on 8 vCPUs (AMD EPYC, Intel Xeon).", "HSE06 band edges of the host in our DFT code (4 atoms): 4 s on 16 vCPUs (AMD EPYC).", "HSE06 relaxation of the host's own cell in our DFT code (4 atoms): 11 s on 8 vCPUs (Intel Xeon).", "HSE06 band edges of the host in our DFT code (4 atoms): 14 s on 8 vCPUs (Intel Xeon).", "DD-RSH-CAM single point, with a search for lower states, in our DFT code, 2 runs (48 to 49 atoms): 68 to 287 s each on 8 vCPUs (AMD EPYC, Intel Xeon).", "DD-RSH-CAM relaxation, with a search for lower states, in our DFT code, 7 runs (48 to 49 atoms): 33 to 508 s each on 8 vCPUs (AMD EPYC, Intel Xeon).", "DD-RSH-CAM band edges of the host in our DFT code (4 atoms): 4 s on 16 vCPUs (AMD EPYC).", "DD-RSH-CAM relaxation of the host's own cell in our DFT code (4 atoms): 11 s on 8 vCPUs (AMD EPYC).", "DD-RSH-CAM band edges of the host in our DFT code (4 atoms): 12 s on 8 vCPUs (Intel Xeon).", "HSE06 single point of a reference in our DFT code (2 atoms): 28 s on 8 vCPUs (AMD EPYC).", "r²SCAN single point, with a search for lower states, in our DFT code, 4 runs (48 to 49 atoms): 23 to 85 s each on 8 vCPUs (AMD EPYC, Intel Xeon).", "r²SCAN single point of a reference in our DFT code (2 atoms): 5 s on 8 vCPUs (AMD EPYC).", "G₀W₀ of the host in our DFT code (4 atoms): 16 s on 16 vCPUs (Intel Xeon).", "G₀W₀ of a doped supercell in our DFT code, 2 runs (49 atoms): 50 to 69 s each on 16 vCPUs (Intel Xeon)."]}